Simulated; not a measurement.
{"formula": "Ti5Ge3", "space_group": "P6_3/mcm", "property": "pair of antisites", "of": {"defect": "Ge and Ti on each other's sites", "ends_as": "another defect, in which an exchanged atom lies far from the site that it was given", "charge": 0}, "method": {"name": "r²SCAN supercell, relaxed in a fixed cell", "program": "dft", "known_error": "It wasn't checked against measurement; in seven tests a larger cell changed it by up to 0.34 eV, and may change it by more where the two atoms aren't neighbours or leave their sites."}, "notes": ["Two nearby atoms of unlike elements, from among Ge and Ti, were exchanged in a supercell of 96 atoms that repeats every 10.4 Å, and all atoms were relaxed in the fixed cell.", "An element's sites are numbered in the order in which the structure lists them."], "values": {"energy_to_exchange_two_nearby_atoms_eV": 4.16}, "structure": {"cell": {"a": 7.549, "c": 5.194}, "sites": [["Ti", "4d", "1/3", "2/3", 0], ["Ti", "6g", 0.251, 0, 0.25], ["Ge", "6g", 0.6108, 0, 0.25]], "relaxed_in": "r²SCAN", "starting_structure": "a measured one from the Crystallography Open Database"}, "ground_state": {"method": "r²SCAN", "program": "dft", "energy_above_hull_meV_per_atom": 0, "magnetic_order": "none"}, "notes_on_the_results": {"notes": ["The cheapest pair that stays exchanged is Ge–Ti2 (2.80 Å), whose exchange takes 4.16 eV.", "The exchanged Ge ends 2.0 Å from the site that it was given, so the energy is that of what the swap turns into, and not of a plain pair of antisites. The distances that shorten by 0.4 Å or more, to under 3.6 Å, are 4 Ge–Ti from 3.25 to 2.49 Å, 1 Ge–Ti from 3.09 to 2.59 Å, 1 Ge–Ti from 4.59 to 2.65 Å, 2 Ge–Ti from 3.92 to 3.19 Å, 1 Ge–Ge from 4.83 to 3.43 Å and 2 Ge–Ge from 4.95 to 3.46 Å. Besides, 1 Ge and 1 Ti move by 0.8 to 2.0 Å.", "The exchanged atoms' moments: Ti +0.3 μB, against +0.0 on its own site. Each is counted in a sphere whose size follows the atom's shortest bond, so part of a change can come from that. It has a net moment of 1.10 μB.", "A learned potential (PET-OMat) gave DFT its first guesses, and found no other low minimum by pushing the atoms around this pair, leaving aside any in which it goes back. Also relaxed: Ge–Ti2 (2.58 Å) from a pushed guess, 0.14 eV higher; Ge–Ti2 (2.58 Å) from its first guess, 0.29 eV higher; Ge–Ti1 (2.67 Å), 0.52 eV higher. Ge–Ti2 (2.72 Å) doesn't count, since on relaxing one of the two atoms goes back to its own site."]}, "run_times": {"this_property": ["The learned potential PET-OMat, relaxations of a supercell with an antisite pair (96 atoms, 4 defect positions): 52 s on 16 vCPUs (Intel Xeon).", "r²SCAN relaxation in a fixed cell, 9 runs (96 atoms, 12 k-points): from 11 min (4 steps) to 79 min (spin-polarised, 3 steps) on 16 vCPUs, summing to 6.0 h.", "r²SCAN single point, 6 runs: from 23 s (16 atoms, 900 k-points) to 64 min (96 atoms, 12 k-points, spin-polarised) on 16 vCPUs, summing to 3.3 h.", "r²SCAN single point (16 atoms, 72 k-points): 18 s on 4 vCPUs (Intel Xeon).", "r²SCAN single point, 2 runs (96 atoms, spin-polarised): 1.7 h (150 k-points) and 1.9 h (12 k-points) on 32 vCPUs (Intel Xeon).", "r²SCAN single point, with its SCF unconverged (96 atoms, 12 k-points, spin-polarised): 50 min on 16 vCPUs (AMD EPYC).", "r²SCAN single point, out of memory (96 atoms, 150 k-points, spin-polarised): 33 s on 16 vCPUs (AMD EPYC).", "Together these used 281 vCPU-hours.", "Its runs, timed or not, include those on the perfect crystal."]}}